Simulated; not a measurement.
{"formula": "Y2GeTe4", "space_group": "C2/m", "property": "large polarons", "method": {"name": "r²SCAN+rVV10, by Fröhlich's model and Feynman's solution of it, from the band masses, the Born charges and the vibrations at Γ, with the response to a field in r²SCAN", "program": "dft", "known_error": "In our tests on six simple semiconductors and halides, the electrons' coupling lay within 20% of the value that follows from measurements in five (listed by Devreese, arXiv:cond-mat/0004497) and was half of it in CuCl (whose measured phonon we took from memory), and holes, edges of d or f bands and compounds of Pb, Bi or Po weren't tested."}, "notes": ["Spin–orbit coupling is left out. Where an edge is made of the levels of Te, other than s levels, it can change that carrier's mass severalfold, and the other values change with the mass.", "Masses are in electron masses, at the polar phonons' energy from each band edge, and α is the Fröhlich coupling. The model leaves out short-range forces, which can trap a carrier whatever its α.", "Here k is in the reciprocal vectors of the cell that is given.", "The remaining notes are on the crystal's structure and ground state.", "Without spin–orbit coupling, a narrow gap in r²SCAN+rVV10 of a compound of Sb, Te, Hg or Tl can be too wide as well as too narrow.", "With spin–orbit coupling a gap in r²SCAN+rVV10 is usually too narrow, so it needn't be nearer the real one than the gap without."], "caution": "Some of these results are doubtful; see the notes after them.", "structure": {"cell": {"a": 15.7, "b": 4.319, "c": 7.574, "beta": 117.35}, "sites": [["Y", "4i", 0.2629, 0, 0.2776], ["Ge", "2a", 0, 0, 0], ["Te", "4i", 0.1155, 0, 0.4425], ["Te", "4i", 0.371, 0, 0.0257]], "relaxed_in": "r²SCAN+rVV10", "starting_structure": "a calculated one from the Alexandria database"}, "values": {"electron_frohlich_coupling": null, "electron_polaron_binding_meV": null, "electron_polaron_mass_m_e": null, "hole_frohlich_coupling": 1.22, "hole_polaron_binding_meV": 22, "hole_polaron_mass_m_e": 0.61, "mean_longitudinal_polar_phonon_meV": 18}, "ground_state": {"method": "r²SCAN+rVV10", "program": "dft", "energy_above_hull_meV_per_atom": 72, "magnetic_order": "none"}, "notes_on_the_results": {"notes": ["ε∞ is 12.18 and ε₀ is 46.0, and 1/ε∞ − 1/ε₀, as a mean over directions, is 0.0585. The longitudinal polar modes that screen most lie between 10 and 24 meV.", "Electrons, at the zone-boundary point k = (0.5, 0.5, −0.5): the conductivity mass is 0.28, and α uses ⟨√m⟩² = 0.34. Summed over the polar modes, α is 0.96, and with a mean phonon of 18 meV the length √(ħ/2mω) is 25.1 Å. The polaron is bound by 17.4 meV, and its mass is 0.35. With the band's anisotropy, the coupling is taken to add to the polaron's mass as α = 1.17 would in a round band. By direction and band, the masses run from about 0.14 to 1.2 or more, so one mass stands for them only roughly. None of these numbers for the electrons counts as a value, since in r²SCAN+rVV10 another valley at a point near k = (0.49, 0, −0.24), or a flat stretch of the band, lies within 0.05 eV of their edge, and the model leaves that out.", "Holes, at a point near k = (0.89, 0.08, 0.02): the conductivity mass is 0.46, and α uses ⟨√m⟩² = 0.55. Summed over the polar modes, α is 1.22, and with a mean phonon of 18 meV the length √(ħ/2mω) is 19.6 Å. The polaron is bound by 22.3 meV, and its mass is 0.61. With the band's anisotropy, the coupling is taken to add to the polaron's mass as α = 1.48 would in a round band. By direction and band, the masses run from about 0.29 to 2.6 or more, so one mass stands for them only roughly.", "With so narrow a calculated gap, ε∞ and a light band's mass can be far off, and the polarons' values with them."]}, "run_times": {"this_property": ["r²SCAN+rVV10 finite-difference Γ-point phonons with their ground state, 2 runs (7 atoms): 87 s (96 k-points) and 2.4 min (384 k-points) on 16 vCPUs (Intel Xeon).", "r²SCAN DFPT permittivity and Born charges with their ground state (7 atoms, 96 k-points, further k-points of its own for the field's response): 31 s on 16 vCPUs (AMD EPYC).", "r²SCAN+rVV10 single point with band energies, 2 runs (7 atoms, 48 k-points): 18 s (bands at 392 k-points) and 19 s (bands at 189 k-points) on 16 vCPUs (Intel Xeon).", "r²SCAN+rVV10 single point with band energies, 2 runs (7 atoms, 48 k-points, bands at 11 k-points): 7 to 8 s each on 4 vCPUs (Intel Xeon).", "Together these used 81 vCPU-minutes."]}}